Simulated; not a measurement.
{"material": "AlN with La on 33.3% of the cation sites, as a (0001) film at +3% biaxial strain", "wanted": "its permittivity, stiffness and piezoelectric constants", "series": ["AlN with 16 X on cation sites, in a cell of 48 formula units, as a film at +3% strain: the element X changes", "AlN with n La on cation sites, in a cell of 48 formula units, as a film at +3% strain: the number n changes", "AlN with 16 La on cation sites, in a cell of 48 formula units, as a film: the strain changes"], "method": "Plane-wave PAW DFT in our DFT code, at 0 K, in a neutral periodic cell of 48 formula units, Al32La16N48, with a smooth cutoff centred at 570 eV (510 in HSE06). Structures were searched with the learned potential PET-MAD, and relaxed on the forces of r²SCAN+rVV10. The cations are in one fixed quasi-random arrangement. The film is a bulk cell with no surfaces, whose plane is held at this strain from the same composition's stress-free wurtzite phase (positive is tensile). Its height is free. Values in r²SCAN, PBEsol and LDA are each relaxed again in that functional, on its own lattice. Gaps are between the last filled and the first empty level on four k-points that include Γ, after a search for lower electronic states, and HSE06's are on the r²SCAN+rVV10 structures. Optical permittivities and Born charges are by perturbation theory, on k-points that our DFT code refines. The ions' harmonic response, the stiffness and the Berry phases are by finite differences on the k-point (¼, ¼, ¼).", "definitions": "Permittivities are relative and at fixed strain, stiffnesses are at fixed field, and piezoelectric constants are the proper ones. All are those of one domain, with no part from moving walls, hopping defects or a change of phase. Axis 3 is c, from a cation to the anion that it bonds along c, and the tensors are averaged about it. d33f = e33/C33 and e31f = e31 − e33·C13/C33 are a clamped film's, kt² = e33²/(e33² + ε₀·ε33·C33), and the sound speed is the longitudinal one at open circuit. Stiffnesses are the slopes of the stress in the strained state, and C13 is that of σ3. The effective polar frequency is that at which one vibration with all the Born charges' strength would give the ions' part of the permittivity. The shifts are means along axis 3, for a field or a strain along it, and linearity is tested only there. Coordinations are Hoppe's effective ones.", "known_errors": ["Mean errors of r²SCAN+rVV10 against measurements at room temperature, with marks that were set beforehand: undoped wurtzites' stiffness, 5% on 15 values (mark 10%); undoped wurtzites' piezoelectric constants, 17% on 6 values (mark 20%); undoped wurtzites' static permittivity, 8% on 5 values (mark 15%); AlScN's stiffness, 5% on 14 values (mark 10%) and 8% on 6 changes with doping (mark 50%); AlScN's piezoelectric constants e, 10% on 11 values (mark 20%) and 22% on 2 changes with doping (mark 50%); AlScN's piezoelectric constants d, 13% on 7 values (mark 30%); d33 in wurtzite alloys other than AlScN, 57% on 4 values (mark 30%), which misses; their gain in d33, 37% on 6 changes with doping (mark 50%); AlN alloys' coupling, 36% on 7 values (mark 30%) and 65% on 2 changes with doping (mark 50%), which misses; AlN alloys' sound speed, 6% on 5 values (mark 7%) and 20% on 3 changes with doping (mark 50%); AlN alloys' static permittivity, 19% on 8 values (mark 20%); wurtzites' optical permittivity, 12% on 11 values (mark 10%) and 37% on 5 changes with doping (mark 50%), which misses.", "For AlN and its alloys alone, the sizes were off by these amounts: static permittivity −35 to +15% (9 values); constants e −13 to +24% (14 values); constants d −22 to +28% (9 values); coupling −4 to +94% (7 values); stiffness −16 to +14% (19 values); optical permittivity −6 to −3% (3 values).", "Most alloys' measured values are films' or resonators', and laboratories differ by up to about half, so that error may not all be the method's. Strained films, GaN's piezoelectric constants and hosts other than AlN, GaN and ZnO weren't checked against measurements.", "Against denser k-meshes, in three alloys, the semilocal permittivities, stiffnesses and e33 moved by 0.2% at most, and the shears' e by under 2%.", "In 8 polar cells VASP, along our DFT code's patterns of shifts, differed on average by 12.6% in the ions' part of ε33, 1.2% in e33 and 0.3% in C33.", "In 12 nitride alloys, the standard deviation between two or three quasi-random arrangements was 0 to 8% in e33, 1 to 12% in d33f and 0 to 5% in ε33."], "phases": {"wurtzite": {"static_permittivity_33": {"r²SCAN+rVV10": 18.95, "r²SCAN": 19.62, "PBEsol": 19.93, "LDA": 19.39}, "static_permittivity_11": {"r²SCAN+rVV10": 17.82, "r²SCAN": 16.59, "PBEsol": 17.59, "LDA": 17.3}, "optical_permittivity_33": {"r²SCAN+rVV10": 5.94, "r²SCAN": 5.86, "PBEsol": 6.59, "LDA": 6.54}, "optical_permittivity_11": {"r²SCAN+rVV10": 6.01, "r²SCAN": 5.91, "PBEsol": 6.65, "LDA": 6.62}, "e33_C_per_m2": {"r²SCAN+rVV10": 1.41, "r²SCAN": 1.51, "PBEsol": 1.59, "LDA": 1.64}, "e31_C_per_m2": {"r²SCAN+rVV10": -0.63, "r²SCAN": -0.6, "PBEsol": -0.7, "LDA": -0.74}, "e15_C_per_m2": {"r²SCAN+rVV10": -0.63, "r²SCAN": -0.65, "PBEsol": -0.58, "LDA": -0.62}, "d33f_pm_per_V": {"r²SCAN+rVV10": 6.39, "r²SCAN": 6.98, "PBEsol": 7.7, "LDA": 7.54}, "e31f_C_per_m2": {"r²SCAN+rVV10": -1.25, "r²SCAN": -1.26, "PBEsol": -1.43, "LDA": -1.49}, "thickness_coupling_kt2_percent": {"r²SCAN+rVV10": 5.1, "r²SCAN": 5.7, "PBEsol": 6.5, "LDA": 6.7}, "C33_GPa": {"r²SCAN+rVV10": 221, "r²SCAN": 216, "PBEsol": 207, "LDA": 218}, "C11_GPa": {"r²SCAN+rVV10": 159, "r²SCAN": 158, "PBEsol": 157, "LDA": 166}, "C12_GPa": {"r²SCAN+rVV10": 84, "r²SCAN": 82, "PBEsol": 86, "LDA": 93}, "C13_GPa": {"r²SCAN+rVV10": 98, "r²SCAN": 94, "PBEsol": 94, "LDA": 99}, "C44_GPa": {"r²SCAN+rVV10": 52, "r²SCAN": 51, "PBEsol": 50, "LDA": 50}, "sound_speed_along_c_km_per_s": {"r²SCAN+rVV10": 7.03, "r²SCAN": 6.99, "PBEsol": 6.83, "LDA": 6.94}, "gap_eV": {"r²SCAN+rVV10": 2.07, "r²SCAN": 2.14, "PBEsol": 1.66, "LDA": 1.68, "HSE06": 2.83}, "lattice_constants_A": {"r²SCAN+rVV10": [3.479, 5.265], "r²SCAN": [3.488, 5.268], "PBEsol": [3.478, 5.246], "LDA": [3.448, 5.207]}, "what_explains_them_in_r²SCAN+rVV10": {"c_over_a": 1.514, "mean_u": 0.3939, "least_and_most_buckling_of_a_column_A": [0.15, 0.8], "volume_per_cation_site_A3": 27.59, "density_g_per_cm3": 4.712, "by_element": {"Al": {"coordination": 3.8, "bond_A": 1.945, "bader_charge_e": 2.46, "born_charge_11_33_e": [2.65, 2.73], "shift_against_N_pm_per_MV_per_cm": 0.44, "shift_against_N_pm_per_percent_of_strain": 0.72}, "La": {"coordination": 4.1, "bond_A": 2.398, "bader_charge_e": 1.81, "born_charge_11_33_e": [3.8, 3.97], "shift_against_N_pm_per_MV_per_cm": 0.85, "shift_against_N_pm_per_percent_of_strain": 1.77}, "N": {"coordination": 3.0, "bond_A": 1.973, "bader_charge_e": -2.25, "born_charge_11_33_e": [-3.03, -3.14]}}, "mean_stress_in_the_plane_GPa": 6.0, "effective_polar_frequency_11_33_per_cm": [364, 359], "ions'_part_of_the_permittivity_33": {"linear": 13.01, "between fields of ±1 MV/cm": 12.98}, "with_the_ions_clamped": {"e33_C_per_m2": -0.62, "C33_GPa": 320}, "ions'_part_of_e33_C_per_m2": {"linear": 2.03, "between strains of ±0.5%": 2.03}}}}, "changes": {"from": "AlN with La on 33.3% of the cation sites, as a (0001) film at 0% biaxial strain", "the wurtzite phase's static permittivity along c": {"r²SCAN+rVV10": 1.16, "r²SCAN": 1.6, "PBEsol": 1.22, "LDA": 0.99, "methods_agree_on_the_sign": "yes"}, "the wurtzite phase's e33, in C/m²": {"r²SCAN+rVV10": 0.26, "r²SCAN": 0.43, "PBEsol": 0.29, "LDA": 0.28, "methods_agree_on_the_sign": "yes"}, "the wurtzite phase's d33 with its plane clamped, in pm/V": {"r²SCAN+rVV10": 1.58, "r²SCAN": 2.37, "PBEsol": 1.94, "LDA": 1.8, "methods_agree_on_the_sign": "yes"}, "the wurtzite phase's thickness coupling kt², in %": {"r²SCAN+rVV10": 1.7, "r²SCAN": 2.7, "PBEsol": 2.2, "LDA": 2.1, "methods_agree_on_the_sign": "yes"}, "the wurtzite phase's C33, in GPa": {"r²SCAN+rVV10": -18, "r²SCAN": -18, "PBEsol": -18, "LDA": -20, "methods_agree_on_the_sign": "yes"}}, "r²SCAN+rVV10_structure_of_the_wurtzite_phase": {"cell_A": [[10.436, 0.0, 0.0], [0.0, 12.051, 0.0], [0.0, 0.0, 10.53]], "fractional_positions": {"Al": "0.9969 0.0238 0.9944; 0.1640 0.2405 0.9947; 0.9930 0.1527 0.2415; 0.9928 0.0197 0.5036; 0.1282 0.2626 0.5001; 0.9866 0.1745 0.7490; 0.1534 0.4112 0.7522; 0.9893 0.6829 0.2781; 0.1480 0.9348 0.2679; 0.9811 0.4994 0.5238; 0.9820 0.6752 0.7480; 0.1505 0.9231 0.7591; 0.3145 0.1680 0.2726; 0.5163 0.4041 0.2668; 0.5409 0.2491 0.4645; 0.3413 0.4912 0.0093; 0.5043 0.7376 0.9951; 0.5327 0.9177 0.2660; 0.5296 0.7497 0.5095; 0.5188 0.8987 0.7409; 0.8229 0.2442 0.9770; 0.6866 0.1483 0.2684; 0.6897 0.9923 0.5021; 0.8364 0.2470 0.5116; 0.6748 0.1571 0.7247; 0.8274 0.4117 0.7355; 0.6483 0.4919 0.9890; 0.8473 0.9236 0.2714; 0.6863 0.5046 0.5150; 0.8292 0.7501 0.5164; 0.6765 0.6661 0.7451; 0.8462 0.9287 0.7371", "La": "0.1536 0.4062 0.2323; 0.9796 0.4909 0.9750; 0.1331 0.7615 0.0084; 0.1533 0.7698 0.5029; 0.3408 0.9897 0.0031; 0.5064 0.2595 0.0312; 0.3540 0.0092 0.4861; 0.3181 0.1636 0.7214; 0.5167 0.3980 0.7351; 0.3462 0.6782 0.2402; 0.3279 0.4803 0.4871; 0.3415 0.6751 0.7535; 0.6715 0.0066 0.9911; 0.8335 0.3995 0.2602; 0.8058 0.7698 0.9927; 0.6824 0.6600 0.2493", "N": "0.9956 0.0021 0.1886; 0.1578 0.2120 0.1769; 0.9835 0.1752 0.4318; 0.1130 0.4151 0.4519; 0.0018 0.0166 0.6861; 0.1213 0.2653 0.6843; 0.9944 0.1804 0.9338; 0.1876 0.4003 0.9535; 0.9820 0.5452 0.1955; 0.1443 0.7742 0.2500; 0.9675 0.6543 0.4616; 0.1407 0.9567 0.4406; 0.9924 0.5014 0.7133; 0.1313 0.7661 0.7327; 0.9698 0.6698 0.9214; 0.1404 0.9476 0.9355; 0.3412 0.0046 0.2434; 0.5108 0.2343 0.2673; 0.2938 0.2113 0.4437; 0.5502 0.4117 0.4453; 0.3333 0.9536 0.7138; 0.5249 0.2151 0.6423; 0.3211 0.1759 0.9416; 0.4896 0.4315 0.9463; 0.3622 0.4686 0.2023; 0.5224 0.7864 0.1680; 0.3673 0.6830 0.4707; 0.5490 0.8993 0.4427; 0.3050 0.4811 0.7019; 0.5401 0.7529 0.6840; 0.3422 0.6531 0.9915; 0.5175 0.8760 0.9150; 0.6836 0.9976 0.2251; 0.8267 0.2135 0.1655; 0.6968 0.1576 0.4459; 0.8318 0.4117 0.4869; 0.6781 0.9957 0.6885; 0.8301 0.2456 0.6901; 0.6708 0.1799 0.9034; 0.7875 0.3970 0.9222; 0.6481 0.4685 0.1694; 0.8581 0.7762 0.2185; 0.6800 0.6625 0.4676; 0.8485 0.9192 0.4579; 0.6937 0.5156 0.6906; 0.8315 0.7600 0.7004; 0.6396 0.6436 0.9305; 0.8625 0.9461 0.9149"}}, "run_times": ["one phase's search with PET-MAD, and its r²SCAN+rVV10 relaxations in our DFT code (96 atoms): 301 s on 4 vCPUs (AMD EPYC).", "one phase's search with PET-MAD, and its r²SCAN+rVV10 relaxations in our DFT code (96 atoms): 223 s on 8 vCPUs (AMD EPYC).", "one phase's r²SCAN+rVV10 relaxations in our DFT code as a clamped film, with starts and steps from PET-MAD (96 atoms): 221 s on 8 vCPUs (AMD EPYC).", "r²SCAN+rVV10 relaxations and responses to fields and strains, for 1 phase, in our DFT code (96 atoms): 4,751 s on 16 vCPUs (Intel Xeon).", "the phases relaxed again in r²SCAN, in our DFT code, with steps from PET-MAD (96 atoms): 365 s on 8 vCPUs (Intel Xeon).", "r²SCAN relaxations and responses to fields and strains, for 1 phase, in our DFT code (96 atoms): 2,331 s on 16 vCPUs (Intel Xeon).", "the phases relaxed again in PBEsol, in our DFT code, with steps from PET-MAD (96 atoms): 193 s on 8 vCPUs (Intel Xeon).", "PBEsol relaxations and responses to fields and strains, for 1 phase, in our DFT code (96 atoms): 1,290 s on 16 vCPUs (AMD EPYC).", "the phases relaxed again in LDA, in our DFT code, with steps from PET-MAD (96 atoms): 93 s on 8 vCPUs (AMD EPYC).", "LDA relaxations and responses to fields and strains, for 1 phase, in our DFT code (96 atoms): 716 s on 16 vCPUs (AMD EPYC).", "HSE06 single points in our DFT code, with a search for lower electronic states (96 atoms): 294 s on 16 vCPUs (AMD EPYC 9755)."]}